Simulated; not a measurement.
{"formula": "GdPdH4", "space_group": "Cmcm", "property": "band gap", "method": {"name": "HSE06, without phonons or spin–orbit coupling", "program": "dft", "known_error": "In our tests HSE06 closed several narrow gaps, of up to 0.3 eV, and an optical one of 0.75 eV. A zero can also be false where the real crystal has a lower symmetry."}, "notes": ["The run keeps the crystal's symmetry, so it could miss a gap that needs orbitals or charges to order.", "The remaining notes are on the crystal's structure and ground state.", "r²SCAN can choose the wrong magnetic order in a metal."], "structure": {"cell": {"a": 3.786, "b": 12.1, "c": 5.011}, "sites": [["Gd", "4c", 0, 0.3607, 0.25], ["Pd", "4c", 0, 0.0956, 0.25], ["H", "4a", 0, 0, 0], ["H", "4c", 0, 0.5863, 0.25], ["H", "8f", 0, 0.1967, 0.5164]], "relaxed_in": "r²SCAN", "starting_structure": "a guess, made by putting other elements into another crystal's structure, and relaxing or resizing it with learned potentials"}, "values": {"band_gap_eV": 0.0}, "ground_state": {"method": "r²SCAN", "program": "dft", "energy_above_hull_meV_per_atom": 4, "band_gap_eV": 0.0, "magnetic_order": "antiferromagnetic"}, "run_times": {"this_property": ["HSE06 single point with band energies, 2 runs (24 atoms, 81 k-points, bands at 9 k-points, spin-polarised): 93 s to 1.7 min each on 16 vCPUs (Intel Xeon).", "PBEsol+U single point, 2 runs (24 atoms, 16 k-points, spin-polarised): 9 to 13 s each on 4 vCPUs (Intel Xeon).", "PBEsol+U search for the lowest filling of the orbitals (24 atoms, 16 k-points, spin-polarised, light settings): 23 s on 4 vCPUs (Intel Xeon).", "Together these used 55 vCPU-minutes."]}}